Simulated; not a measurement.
{"formula": "FrAmPo2", "space_group": "R-3m", "property": "electric field gradients and quadrupole couplings", "method": {"name": "r²SCAN+rVV10", "program": "dft", "known_error": "In our tests on 74 crystals, none a known magnet or with a U, 83 quadrupole couplings lay typically 10% from the measured ones, but small ones can be far off, and in four salts with nearly degenerate d orbitals Fe's Mössbauer splittings were mostly 1.6 to 3 times too large."}, "notes": ["The gradients are for atoms at rest. Vzz is the tensor's principal value of largest size.", "Spin–orbit coupling is left out, which can move the gradients at and beside Am and Po. In our tests it moved some heavy elements' by next to nothing, and Bi's in Bi₂Se₃ by over half.", "We haven't compared a gradient at Fr and Po with measurement, so the known error doesn't cover it.", "The gradients are those of the magnetic state, whose order, uneven filling of the orbitals or slight distortion can give a site a gradient or an asymmetry that the structure's symmetry forbids. Where it makes a site's atoms differ, the largest is given.", "The remaining notes are on the crystal's structure and ground state.", "Nearly all the compounds of Am, Fr and Po from which the hull is built are copies of like elements' compounds, so a missing competing phase is likelier than usual.", "A partly filled 5f shell has several states in r²SCAN, and a calculation can end in one that is up to 0.1 eV per atom above the lowest, with another gap and another ranking of the magnetic orders. In our tests, r²SCAN's volumes for metals with moments on americium ran from 4 to 15% too large. In our tests against measurement, r²SCAN bound trivalent americium too weakly, by about 0.8 eV for each Am atom, and tetravalent by 0.4. So it can make americium divalent where it really isn't.", "The ground state's moments on americium are the spins alone, without the orbital moments that spin–orbit coupling brings. In trivalent americium, the usual kind, the orbital moment cancels the spin, so americium may really have no moment.", "DFT can miss strong correlation in the 5f bands of americium, so the real states at the Fermi level may be quite different.", "r²SCAN+rVV10 can give a metal moments that are too large, or that the real one lacks, and can choose the wrong order."], "caution": "Some of these results are doubtful; see the notes after them.", "structure": {"cell": {"a": 4.748, "c": 27.395}, "sites": [["Fr", "3a", 0, 0, 0], ["Am", "3b", 0, 0, 0.5], ["Po", "6c", 0, 0, 0.2301]], "relaxed_in": "r²SCAN+rVV10", "starting_structure": "a guess, made by putting other elements into another crystal's structure, with its cell estimated from like compounds, by learned potentials and a fit to DFT's volumes"}, "values": {"sites": {"Fr": {"Vzz_1e21_V_per_m2": -21.9, "asymmetry": 0.0, "Vzz_axis": "along c"}, "Am": {"Vzz_1e21_V_per_m2": null}, "Po": {"Vzz_1e21_V_per_m2": 4.96, "asymmetry": 0.0}}}, "ground_state": {"method": "r²SCAN+rVV10", "program": "dft", "energy_above_hull_meV_per_atom": 21, "magnetic_order": "antiferromagnetic", "kind_of_order_is_decided_in_this_method": false}, "notes_on_the_results": {"notes": ["In 10²¹ V/m², Vzz comes out as +4.64 (asymmetry 0.00) at Am. That isn't given as a value, since the f shell may be partly filled, and this calculation can't be relied on for which of its orbitals are filled.", "At Po, a coarser mesh of k-points may change the gradient by up to a quarter, or by 0.04 × 10²¹ V/m² where it is small.", "The remaining notes are on the crystal's structure and ground state.", "The magnetic order is undecided, since the lowest states are too close to rank with confidence."]}, "run_times": {"this_property": ["r²SCAN+rVV10 single point with electric field gradients, 2 runs (8 atoms, spin-polarised): 70 s (675 k-points) and 2.2 min (1,352 k-points) on 16 vCPUs."]}}